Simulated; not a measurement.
{"formula": "CuV3O8", "space_group": "Cm", "property": "dielectric response", "method": {"name": "PBEsol+U (U = 7 eV on Cu and 2.4 eV on V) perturbation theory, at 0 K", "program": "dft", "known_error": "In our tests of PBEsol on magnetic insulators, nearly all with a U, the electronic permittivity was typically 17% above the measured one (17 crystals, whose mean errors ran from 5 to 40%), and the static one typically 15% off, mostly too high, and at worst by about 43% (19, many measured at room temperature)."}, "notes": ["HSE06, or a U, can also open a gap in a crystal that is really a metal, and an insulator's response then doesn't apply to it.", "The indices and the reflectance, at normal incidence, hold well below the gap and above the vibrations, and the polarisability is by Clausius and Mossotti's relation. A single permittivity is a mean over directions, and the single index and the reflectance follow from the mean electronic permittivity. The principal indices are listed lowest first, and the birefringence is their spread.", "Tensors have x along a and y in the plane of a and b, and a Born tensor is that of the atom at its site's listed position, with a row for each direction of the field. An element's sites are numbered in the structure's order.", "The listed frequencies are harmonic, at Γ and transverse, with each degenerate set given once. Stability away from Γ wasn't calculated.", "The static permittivity is for a cell that keeps its shape, so it leaves out any part from a piezoelectric strain.", "The remaining notes are on the crystal's structure and ground state.", "r²SCAN binds monovalent Cu in oxides too weakly against divalent Cu and the metal, by about 0.1 eV for each Cu atom in our test against measurement. So it makes Cu₂O unstable against CuO and Cu, though the real one is stable.", "Without a U, r²SCAN can turn an insulating oxide or halide with moments into a metal.", "r²SCAN can give a metal moments that are too large, or that the real one lacks, and can choose the wrong order."], "caution": "Some of these results are doubtful; see the notes after them.", "values": {"static_permittivity": 20.5, "electronic_permittivity": 5.99, "ionic_permittivity": 14.5, "refractive_index": 2.45, "principal_refractive_indices": [2.275, 2.512, 2.549], "birefringence": 0.274, "reflectance_below_the_gap": 0.176, "electronic_polarisability_Å3_per_formula_unit": 23.2, "static_permittivity_tensor": [[25.8, 0, 8.2], [0, 17.8, 0], [8.2, 0, 17.8]], "electronic_permittivity_tensor": [[5.79, 0, 0.56], [0, 6.5, 0], [0.56, 0, 5.69]], "born_charges_e": [{"site": "Cu", "mean": 1.11, "tensor": [[1.26, 0, 0.12], [0, 0.64, 0], [0.2, 0, 1.42]]}, {"site": "V1", "mean": 5.41, "tensor": [[6.53, 0, 0.97], [0, 6.62, 0], [0.7, 0, 3.07]]}, {"site": "V2", "mean": 4.2, "tensor": [[2.74, 0, 0.86], [0, 5.63, 0], [0.4, 0, 4.22]]}, {"site": "V3", "mean": 6.18, "tensor": [[6.89, 0, 0.25], [0, 6.75, 0], [0.9, 0, 4.9]]}, {"site": "O1", "mean": -1.03, "tensor": [[-0.59, 0, -0.36], [0, -0.4, 0], [-0.1, 0, -2.09]]}, {"site": "O2", "mean": -1.47, "tensor": [[-2.3, 0, -0.9], [0, -0.77, 0], [-1.4, 0, -1.34]]}, {"site": "O3", "mean": -2.95, "tensor": [[-6.92, 0, -1.38], [0, -0.93, 0], [-1.99, 0, -1.0]]}, {"site": "O4", "mean": -1.86, "tensor": [[-0.53, 0, -0.41], [0, -0.94, 0], [0.09, 0, -4.12]]}, {"site": "O5", "mean": -1.5, "tensor": [[-0.98, 0, -0.26], [0, -0.97, 0], [-0.12, 0, -2.56]]}, {"site": "O6", "mean": -2.93, "tensor": [[-2.54, 0, 0.36], [0, -5.57, 0], [0.19, 0, -0.67]]}, {"site": "O7", "mean": -2.25, "tensor": [[-1.14, 0, 0.3], [0, -4.66, 0], [0.6, 0, -0.96]]}, {"site": "O8", "mean": -2.9, "tensor": [[-2.43, 0, 0.44], [0, -5.39, 0], [0.51, 0, -0.87]]}], "infrared_active_frequencies_cm-1": [65, 68, 72, 81, 95, 133, 153, 170, 176, 222, 234, 238, 257, 269, 296, 302, 308, 323, 346, 363, 377, 412, 439, 519, 541, 546, 556, 718, 770, 856, 964, 979, 1029], "permittivity_that_each_adds": [0.0, 1.37, 3.05, 0.34, 0.36, 0.05, 0.06, 0.04, 0.59, 0.01, 0.01, 1.37, 2.07, 0.03, 0.13, 0.77, 0.06, 0.03, 0.04, 0.07, 0.06, 0.01, 0.52, 0.59, 0.08, 0.0, 1.83, 0.0, 0.55, 0.25, 0.05, 0.03, 0.04], "other_optical_frequencies_cm-1": [], "highest_polar_longitudinal_frequency_cm-1": 1049}, "structure": {"cell": {"a": 12.062, "b": 3.422, "c": 7.543, "beta": 108.13}, "sites": [["Cu", "2a", 0, 0, 0], ["V", "2a", 0.0827, 0, 0.5011], ["V", "2a", 0.2924, 0, 0.0593], ["V", "2a", 0.3893, 0, 0.6026], ["O", "2a", 0.0568, 0, 0.2787], ["O", "2a", 0.1499, 0, 0.9669], ["O", "2a", 0.2465, 0, 0.5872], ["O", "2a", 0.3238, 0, 0.2843], ["O", "2a", 0.4512, 0, 0.8341], ["O", "2a", 0.575, 0, 0.5771], ["O", "2a", 0.8383, 0, 1.0063], ["O", "2a", 0.9255, 0, 0.5484]], "relaxed_in": "r²SCAN", "starting_structure": "a calculated one from the Materials Project"}, "ground_state": {"method": "r²SCAN", "program": "dft", "energy_above_hull_meV_per_atom": 53, "magnetic_order": "ferrimagnetic", "kind_of_order_is_decided_in_this_method": false}, "notes_on_the_results": {"notes": ["For one entry of the Born tensor of the site O3, PBEsol+U, on its own structure, gives −6.92 e and HSE06 gives 10.24 e. So large a difference is rare in our runs, and either calculation's Born charges may be far off, as may any figure that rests on them.", "In r²SCAN the gap is under 0.3 eV, so the crystal was relaxed again in PBEsol+U, with a U of 7 eV on Cu and 2.4 eV on V. These results are for that crystal, and the structure that is given is the one from which it began. The new cell is 5.2% larger, and its gap on the k-mesh is 0.73 eV.", "The k-mesh may be coarse for the vibrations. It wasn't refined further, since a small error in their forces would change the static permittivity by under 4%.", "The least direct gap is only 0.83 eV in PBEsol+U, whose gaps are usually too narrow, so the electronic permittivity and the figures that grow with it may be too large. In our tests r²SCAN's ε∞ was 7% above measurement in GaAs, but 29% in Cu₂O, whose band edge has d states.", "Of the 14.5 that the ions add to the mean permittivity, 3.05 comes from the vibration at 72 cm⁻¹ (kinetic energy 54% Cu, 26% V and 20% O), 2.07 from that at 257 cm⁻¹ (77% O and 23% V) and 1.83 from that at 556 cm⁻¹ (82% O and 18% V). The lowest vibration that adds 0.1 or more is at 68 cm⁻¹ (40% O, 37% Cu and 22% V), and adds 1.37. The polar vibrations' mean frequency, weighted by what each adds and taken over inverse squares, is 116 cm⁻¹.", "The lowest optical vibration's kinetic energy is 69% Cu, 18% V and 13% O, and the highest one's 75% O and 25% V.", "The crystal has no gap in r²SCAN, and a separate run found one of 0.38 eV in HSE06.", "With so narrow a gap the electronic permittivity can be far off.", "The remaining notes are on the crystal's structure and ground state.", "The crystal's relaxation moved far from the starting structure.", "Another structure of this formula, one from OQMD in space group C2/m, lies 13 meV per atom below the crystal.", "The magnetic order is undecided, since the lowest states are too close to rank with confidence."]}, "run_times": {"this_property": ["r²SCAN+U single point, 4 runs (12 atoms, spin-polarised): from 17 s (36 k-points, light settings) to 33 s (60 k-points) on 4 vCPUs (Intel Xeon), summing to 1.8 min.", "r²SCAN+U single point (12 atoms, 288 k-points, spin-polarised): 16 s on 16 vCPUs (AMD EPYC).", "r²SCAN+U search for the lowest filling of the orbitals, 2 runs (12 atoms, 25 k-points, spin-polarised, light settings): 41 to 61 s each on 4 vCPUs (Intel Xeon).", "r²SCAN+U relaxation (12 atoms, 288 k-points, spin-polarised, 20 steps): 88 s on 16 vCPUs (AMD EPYC).", "PBEsol+U single point, 4 runs (12 atoms): from 27 s (60 k-points, spin-polarised) to 54 s (288 k-points) on 4 vCPUs (Intel Xeon), summing to 2.7 min.", "PBEsol+U search for the lowest filling of the orbitals (12 atoms, 25 k-points, spin-polarised, light settings): 84 s on 4 vCPUs (Intel Xeon).", "PBEsol+U relaxation, 2 runs (12 atoms, 288 k-points, spin-polarised, 12 steps): 38 to 92 s each on 16 vCPUs.", "PBEsol+U single point with band energies (12 atoms, 288 k-points, bands at 231 k-points): 10 s on 16 vCPUs (AMD EPYC).", "PBEsol+U single point with band energies, 2 runs (12 atoms, 288 k-points): 44 s (bands at 15 k-points) and 51 s (bands at 46 k-points) on 4 vCPUs (Intel Xeon).", "PBEsol+U DFPT Γ-point phonons, permittivity and Born charges with their ground state (12 atoms, 144 k-points, further k-points of its own for the field's response): 39 s on 16 vCPUs (AMD EPYC).", "Together these used 1.9 vCPU-hours."]}}